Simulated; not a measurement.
{"formula": "BaRh2InGa", "space_group": "P4/nmm", "property": "orbital make-up of the electronic states", "method": {"name": "r²SCAN, with Löwdin's projections of the states", "program": "our DFT code", "known_error": "In our tests on 61 crystals, our DFT code and VASP agreed within 0.05 eV on a centre and 1 point on a share nine times in ten, but another choice of orbitals often changes a share by 10 to 60% of itself, and typically moves a centre by 0.1 eV, or by 0.3 for an early metal's d and 0.7 for a metal's p."}, "notes": ["Our DFT code projects the states on free atoms' orbitals, made orthogonal by Löwdin's method, and our own script averages over energy, so counts and shares are approximate.", "A shell's centre is the mean energy of the middle 80% of its filled states, over all its element's atoms, and its marks are the means around their 10% and 90% points. Its count includes its share of the bonds, so a formally empty shell has one too.", "Energies are from the Fermi level, and states are counted down to −12 eV, or −17 for Ba 5p, In 5s, In 5p, Ga 4s and Ga 4p. A shell may have gaps between its marks, so its centre is a mean and needn't be a level. Weight in a distant band can pull a mark far out, and the centre too.", "Densities of states are of both spins, and are converged to about 5%, except beside narrow peaks and in dips. Those at the Fermi level are averaged over about 0.1 eV, so beside a steep edge they take in its tail.", "The rest of the states lies in shells that aren't named, such as most elements' outer s, or in no orbital, as between the atoms. Most metals' empty p shells aren't projected on, so their neighbours' counts and shares take in part of that weight.", "The empty d shell of Ba is projected on for the shares, and not for the counts.", "The d shell of Ba is wide enough to take in part of the neighbours' states, so its weight at the Fermi level can be too high.", "These states are calculated without spin–orbit coupling, which would split Ba 5p and In 5p."], "structure": {"origin_choice": 2, "cell": {"a": 4.477, "c": 10.755}, "sites": [["Ba", "2c", 0.25, 0.25, 0.2312], ["Rh", "2a", 0.75, 0.25, 0], ["Rh", "2c", 0.25, 0.25, 0.6459], ["In", "2b", 0.75, 0.25, 0.5], ["Ga", "2c", 0.25, 0.25, 0.8921]], "relaxed_in": "r²SCAN", "starting_structure": "a calculated one from the Open Quantum Materials Database"}, "values": {"filled_shells": {"Ba 5p": {"electrons_per_atom": 5.9, "centre_eV": -13.14, "lower_mark_eV": -13.3, "upper_mark_eV": -11.9}, "Rh 4d": {"electrons_per_atom": 8.6, "centre_eV": -1.97, "lower_mark_eV": -3.4, "upper_mark_eV": -1.1}, "In 5s": {"electrons_per_atom": 1.2, "centre_eV": -5.78, "lower_mark_eV": -7.8, "upper_mark_eV": -1.9}, "In 5p": {"electrons_per_atom": 2.0, "centre_eV": -3.17, "lower_mark_eV": -7.6, "upper_mark_eV": -0.9}, "Ga 4s": {"electrons_per_atom": 1.3, "centre_eV": -6.49, "lower_mark_eV": -7.3, "upper_mark_eV": -3.3}, "Ga 4p": {"electrons_per_atom": 2.2, "centre_eV": -2.48, "lower_mark_eV": -5.7, "upper_mark_eV": -0.4}}, "states_at_the_fermi_level_per_eV_per_atom": 0.48, "mean_states_per_eV_per_atom_in_ranges_from_the_fermi_level": {"−1.5 to 0 eV": 0.84, "−0.3 to 0 eV": 0.49, "0 to 0.3 eV": 0.44, "0 to 1.5 eV": 0.53}, "shares_at_the_fermi_level_percent": {"Rh 4d": 38, "Ga 4p": 19, "Ba 5d": 14, "In 5p": 13, "In 5s": 4, "Ga 4s": 2, "the rest": 9}, "states_at_the_fermi_level_per_eV_per_atom_of_its_element": {"Ba 5d": 0.33, "Rh 4d": 0.45, "In 5s": 0.1, "In 5p": 0.32, "Ga 4s": 0.056, "Ga 4p": 0.46}}, "ground_state": {"method": "r²SCAN", "program": "our DFT code", "energy_above_hull_meV_per_atom": 43, "magnetic_order": "none"}, "notes_on_the_results": {"notes": ["Within 1.5 eV of the Fermi level the density of states, per eV and atom and averaged over about 0.1 eV, is highest (3.19) at the lower end of that range. Within 1.5 eV of the Fermi level it is lowest (0.37) at −0.40 eV."]}, "run_times": {"this_property": ["Our DFT code, r²SCAN single point with density of states, 2 runs (10 atoms, 256 k-points, 1,350-point k-mesh for the density of states): 17 to 21 s each on 16 vCPUs (AMD EPYC).", "Of these, the runs added for the analysis of the shells (methods run: r²SCAN) used 4.5 vCPU-minutes.", "Of these, the runs added for the analysis of the Fermi level (methods run: r²SCAN) used 5.6 vCPU-minutes.", "A calculation may also rest on runs that weren't added for it."]}}